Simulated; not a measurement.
{"formula": "Ca3ReO6", "space_group": "P2_1/c", "property": "orbital make-up of the electronic states", "method": {"name": "r²SCAN, with Löwdin's projections of the states", "program": "our DFT code", "known_error": "In our tests on 61 crystals, our DFT code and VASP agreed within 0.05 eV on a centre and 1 point on a share nine times in ten, but another choice of orbitals often changes a share by 10 to 60% of itself, and typically moves a centre by 0.1 eV, or by 0.3 for an early metal's d and 0.7 for a metal's p."}, "notes": ["Our DFT code projects the states on free atoms' orbitals, made orthogonal by Löwdin's method, and our own script averages over energy, so counts and shares are approximate.", "A shell's centre is the mean energy of the middle 80% of its filled states, over all its element's atoms, and its marks are the means around their 10% and 90% points. Its count includes its share of the bonds, so a formally empty shell has one too.", "What a shell has below the lowest energy that is counted, as in the 2s bands of N, O and F, is left out, so its count can be short.", "Energies are from the valence-band top, and states are counted down to −12 eV. A shell may have gaps between its marks, so its centre is a mean and needn't be a level. Weight in a distant band can pull a mark far out, and the centre too.", "The shares of the highest filled and the lowest empty state are means over any states that are degenerate with them. Those within 0.3 eV can differ, since a flatter band nearby can outweigh that state.", "The rest of the states lies in shells that aren't named, such as most elements' outer s, or in no orbital, as between the atoms. Most metals' empty p shells aren't projected on, so their neighbours' counts and shares take in part of that weight.", "The empty d shell of Ca is projected on for the shares, and not for the counts.", "The d shell of Ca is wide enough to take in part of the neighbours' states, so its weight in the filled states can be too high.", "These states are calculated without spin–orbit coupling, which would split Re 5d.", "The remaining notes are on the crystal's structure and ground state.", "A real form can lie above another if it is made at high pressure or temperature. DFT can also misrank two forms, as r²SCAN puts rutile above anatase, and hcp Co above bcc.", "The magnetic orders were compared without spin–orbit coupling, which is strong on Re, and can change which is lowest.", "r²SCAN can choose the wrong magnetic order, or give one to a crystal that really has none."], "caution": "The crystal's structure or ground state is in some doubt; see the notes after the results.", "values": {"filled_shells": {"Re 5d": {"electrons_per_atom": 4.0, "centre_eV": -6.26, "lower_mark_eV": -7.2, "upper_mark_eV": -1.3}, "O 2p": {"electrons_per_atom": 5.1, "centre_eV": -4.32, "lower_mark_eV": -6.8, "upper_mark_eV": -2.8}}, "shares_within_0.3_eV_of_the_valence_band_top_percent": {"Re 5d": 54, "O 2p": 36, "Ca 3d": 6, "the rest": 4}, "shares_within_0.3_eV_of_the_conduction_band_bottom_percent": {"Re 5d": 58, "O 2p": 31, "Ca 3d": 7, "the rest": 4}, "shares_of_the_highest_filled_state_percent": {"Re 5d": 53, "O 2p": 39, "Ca 3d": 5, "the rest": 4}, "shares_of_the_lowest_empty_state_percent": {"Re 5d": 61, "O 2p": 25, "Ca 3d": 10, "the rest": 4}}, "structure": {"cell": {"a": 5.496, "b": 5.809, "c": 9.677, "beta": 124.21}, "sites": [["Ca", "2a", 0, 0, 0], ["Ca", "4e", 0.2597, 0.0598, 0.7464], ["Re", "2d", 0.5, 0, 0.5], ["O", "4e", 0.1606, 0.0543, 0.2737], ["O", "4e", 0.2641, 0.6701, 0.0464], ["O", "4e", 0.4028, 0.2208, 0.071]], "relaxed_in": "r²SCAN", "starting_structure": "a calculated one from the Materials Project"}, "ground_state": {"method": "r²SCAN", "program": "our DFT code", "energy_above_hull_meV_per_atom": 6, "magnetic_order": "antiferromagnetic", "kind_of_order_is_decided_in_this_method": false}, "notes_on_the_results": {"notes": ["The remaining notes are on the crystal's structure and ground state.", "The crystal lies 6 meV per atom above another structure of this formula, one from OQMD in space group R-3.", "The magnetic order is undecided, since the lowest states are too close to rank with confidence.", "The gap depends on the order: in r²SCAN and on the same k-points, another state, with a net moment of 1.0 μB per formula unit, has no gap.", "The ground state's band edges weren't searched for again with spin–orbit coupling, so its gap with that may be too wide.", "Without a U, the gap in r²SCAN of a compound with moments on an open d shell can be several times too narrow."]}, "run_times": {"this_property": ["Our DFT code, r²SCAN single point with density of states, 2 runs (40 atoms, 80 k-points, 360-point k-mesh for the density of states, spin-polarised): 2.9 to 3.1 min each on 16 vCPUs (AMD EPYC).", "Of these, the runs added for the analysis of the shells (methods run: r²SCAN) used 50 vCPU-minutes.", "Of these, the runs added for the analysis of the band edges (methods run: r²SCAN) used 47 vCPU-minutes.", "A calculation may also rest on runs that weren't added for it."]}}